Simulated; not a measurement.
{"formula": "As2Te5", "space_group": "C2/m", "property": "electric field gradients and quadrupole couplings", "method": {"name": "r²SCAN+rVV10", "program": "dft", "known_error": "In our tests on 74 crystals, 83 quadrupole couplings of various elements lay typically 10% from the measured ones, and within 25% four times in five, though small ones can be far off."}, "notes": ["The gradients are for atoms at rest. Vzz is the tensor's principal value of largest size. A coupling is the size of eQVzz/h, for the isotope's tabulated quadrupole moment Q (Stone, IAEA, INDC(NDS)-0833, 2021). A site's number counts its element's sites in the structure's order.", "Spin–orbit coupling is left out, which can move the gradients at and beside Te. In our tests it moved some heavy elements' by next to nothing, and Bi's in Bi₂Se₃ by over half."], "caution": "Some of these results are doubtful; see the notes after them.", "structure": {"cell": {"a": 14.142, "b": 4.037, "c": 8.481, "beta": 115.83}, "sites": [["As", "4i", 0.2816, 0, 0.1531], ["Te", "2a", 0, 0, 0], ["Te", "4i", 0.2174, 0, 0.6366], ["Te", "4i", 0.5132, 0, 0.7489]], "relaxed_in": "r²SCAN+rVV10", "starting_structure": "a calculated one from the Open Quantum Materials Database"}, "values": {"sites": {"As": {"Vzz_1e21_V_per_m2": -8.96, "asymmetry": 0.38, "Vzz_axis": "at 45° to its shortest bond (to Te)", "isotope": "75As", "quadrupole_coupling_size_MHz": 67.4, "highest_NQR_line_MHz": 34.5}, "Te1": {"Vzz_1e21_V_per_m2": -88.9, "asymmetry": 0.13}, "Te2": {"Vzz_1e21_V_per_m2": -73.4, "asymmetry": 0.21}, "Te3": {"Vzz_1e21_V_per_m2": 34.6, "asymmetry": 0.1}}}, "ground_state": {"method": "r²SCAN+rVV10", "program": "dft", "energy_above_hull_meV_per_atom": 46, "magnetic_order": "none"}, "notes_on_the_results": {"notes": ["By Löwdin's projections, As's p orbital along the axis of Vzz holds 1.14 electrons, and the two across it 1.00 each on average. These counts move charge from anions to cations, so they compare only between sites with like neighbours, and to about 0.03 electron. In our tests an imbalance of under 0.2 electron followed the gradient poorly.", "At Te1, Te2 and Te3, a coarser mesh of k-points may change the gradient by up to a quarter, or by 0.04 × 10²¹ V/m² where it is small.", "The remaining notes are on the crystal's structure and ground state.", "The crystal's relaxation moved far from the starting structure.", "The ground state's bands, in r²SCAN+rVV10, touch or overlap only slightly, and that functional can close a real gap."]}, "run_times": {"this_property": ["r²SCAN+rVV10 single point with electric field gradients, 2 runs (7 atoms): 14 s (960 k-points) and 24 s (1,920 k-points) on 16 vCPUs (AMD EPYC).", "r²SCAN+rVV10 single point (7 atoms, 441 k-points): 15 s on 16 vCPUs (AMD EPYC).", "Together these used 14 vCPU-minutes."]}}